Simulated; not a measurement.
{"formula": "LaAuO3", "space_group": "Pbcm", "property": "Seebeck coefficient against doping and temperature", "of": {"carriers": "holes"}, "method": {"name": "Boltzmann equation at a constant relaxation time, on HSE06's bands with spin–orbit coupling, as our own script fitted them to its levels and r²SCAN's", "program": "The DFT code and BoltzTraP2 26.3.1", "known_error": "In our only tests with gaps over 1 eV in r²SCAN, on three oxides and TiCoSb, whose gaps reach 2.2 eV, it fell short of all 14 measured coefficients, typically by a third. Our checks add no k-points between the lines that a note describes, so a value can occasionally be off by several times what they show, above all where many bands cross near an edge, as in a supercell."}, "notes": ["Each mass is that of one parabolic band with as many holes and the same conductivity or Seebeck coefficient.", "The values without an axis are for grains of all orientations side by side.", "While one sign of carrier conducts, the coefficient depends on how the relaxation time changes with energy, and not on its length. The second set of values has scattering in proportion to the density of states, which in doped crystals missed measurements by more, nearly always falling short, and sometimes had the wrong sign.", "Doping only moves the Fermi level in the static crystal's bands, which is crude at 10²¹ per cm³. Phonon drag and polarons are left out, and whether the crystal can be so doped or so heated isn't calculated.", "The remaining notes are on the crystal's structure and ground state.", "In our tests on compounds of Rh, Ir, Pd, Pt or Au with oxygen or a halogen, the gap in r²SCAN was typically 30 to 50% narrower than HSE06's, which may itself be too wide."], "caution": "Some of these results are doubtful; see the notes after them.", "values": {"net_doping_per_cm3": [1e+18, 1e+19, 1e+20, 1e+21], "seebeck_coefficient_microvolt_per_K": {"300 K": [682, 484, 290, 119], "600 K": [758, 560, 362, 167], "900 K": [790, 591, 393, 194]}, "seebeck_coefficient_with_scattering_by_density_of_states_microvolt_per_K": {"300 K": [616, 418, 225, 73], "600 K": [713, 514, 318, 135], "900 K": [758, 560, 362, 168]}, "seebeck_coefficient_by_axis_microvolt_per_K": {"a": {"300 K": [662, 464, 270, 108], "600 K": [752, 554, 357, 168], "900 K": [800, 602, 404, 211]}, "b": {"300 K": [690, 492, 298, 125], "600 K": [760, 562, 364, 166], "900 K": [787, 588, 390, 190]}, "c": {"300 K": [675, 477, 282, 112], "600 K": [756, 558, 360, 168], "900 K": [792, 593, 395, 198]}}, "conductivity_over_relaxation_time_1e18_per_ohm_m_s": {"300 K": [0.014, 0.14, 1.4, 12], "600 K": [0.011, 0.11, 1.0, 9.4], "900 K": [0.0082, 0.082, 0.81, 7.4]}, "conductivity_over_relaxation_time_by_axis_1e18_per_ohm_m_s": {"a": {"300 K": [0.002, 0.02, 0.2, 1.5], "600 K": [0.0014, 0.014, 0.14, 1.2], "900 K": [0.0011, 0.011, 0.11, 0.98]}, "b": {"300 K": [0.021, 0.21, 2.1, 19], "600 K": [0.017, 0.17, 1.7, 15], "900 K": [0.013, 0.13, 1.3, 12]}, "c": {"300 K": [0.018, 0.18, 1.8, 15], "600 K": [0.013, 0.13, 1.3, 12], "900 K": [0.01, 0.1, 1.0, 9.4]}}, "fermi_level_below_the_valence_band_top_eV": {"300 K": [-0.14, -0.08, -0.02, 0.07], "600 K": [-0.34, -0.22, -0.1, 0.03], "900 K": [-0.57, -0.39, -0.21, -0.01]}, "conductivity_mass_in_electron_masses": {"300 K": [2.0, 2.0, 2.1, 2.4], "600 K": [2.7, 2.7, 2.7, 3.0], "900 K": [3.4, 3.4, 3.5, 3.8]}, "seebeck_mass_in_electron_masses": {"300 K": [4.3, 4.3, 4.4, 4.5], "600 K": [3.9, 3.9, 3.9, 3.6], "900 K": [3.3, 3.3, 3.3, 3.0]}, "highest_power_factor_over_relaxation_time_1e10_W_per_m_K2_s": {"300 K": 18, "600 K": 26, "900 K": 28}, "doping_at_that_power_factor_per_cm3": {"300 K": 6e+20, "600 K": 8e+20, "900 K": 1e+21}, "seebeck_coefficient_at_that_power_factor_microvolt_per_K": {"300 K": 152, "600 K": 183, "900 K": 194}, "gap_of_these_bands_eV": 3.44}, "structure": {"cell": {"a": 4.045, "b": 13.111, "c": 5.705}, "sites": [["La", "4d", 0.235, 0.0818, 0.25], ["Au", "4d", 0.428, 0.8295, 0.25], ["O", "4c", 0.3311, 0.25, 0], ["O", "8e", 0.2438, 0.5795, 0.5061]], "relaxed_in": "r²SCAN", "starting_structure": "a measured one from the Crystallography Open Database"}, "ground_state": {"method": "r²SCAN", "program": "dft", "energy_above_hull_meV_per_atom": 0, "magnetic_order": "none"}, "notes_on_the_results": {"notes": ["The bands are r²SCAN's, corrected by a fit to HSE06's own levels at 38 k-points. Near the edges the fit misses a point that is left out of it by about 4 meV, on average.", "The bands have a gap of 3.44 eV, against a gap of 2.20 eV in r²SCAN with spin–orbit coupling. HSE06 places f bands only roughly, so these results would be unreliable if the narrow f bands of La lay near a band edge, which this calculation doesn't tell.", "The sums count the calculated bands' states within 1.2 eV of the band edges, with BoltzTraP2's limit on the Fermi function's argument (fd._FD_XMAX) set to 60. For the second set, our script finds the mean squared velocity at each energy in bins of 0.005 meV, on up to eight randomly shifted k-meshes.", "BoltzTraP2 interpolated the bands from 945 k-points that symmetry leaves distinct, and misses further points near the edges by about 2 meV. The crystal's lattice planes lie up to 13.1 Å apart, so each k-point near a band edge was put on a line of 16 across the zone, at right angles to those planes. As a check, the sums were repeated with lines of half as many, and with a Fourier series that is smoother from one line to the next, each time with other random shifts. That changes the given tables of Seebeck coefficients and conductivities by 3% or less, with a coefficient's size taken as at least 86 μV/K and at most 500.", "The highest power factor is sought among the dopings of 10¹⁷ to 10²¹ per cm³ that give the coefficient the carriers' own sign, and leave the Fermi level within 0.5 eV of the gap. At 900 K it is still rising at one of those limits."]}, "run_times": {"this_property": ["r²SCAN+SOC single point with band energies, 18 runs (20 atoms, 32 k-points): from 24 s (bands at 8 k-points) to 4.8 min (bands at 74 k-points) on 16 vCPUs, summing to 30 min.", "Gaussian-process model of a hybrid's correction to the bands, 3 runs: 2 s each on 4 vCPUs (Intel Xeon), summing to 6 s.", "HSE06+SOC single point with band energies, 4 runs (20 atoms, 18 k-points, light settings): from 1.8 min (bands at 9 k-points) to 2.1 min (bands at 6 k-points) on 32 vCPUs (AMD EPYC), summing to 7.7 min.", "BoltzTraP2, band interpolation and Boltzmann transport, 3 runs (20 atoms, 16 bands): from 25 s (515 irreducible k-points) to 47 s (945 irreducible k-points) on 4 vCPUs, summing to 1.8 min.", "Together these used 12 vCPU-hours."]}}